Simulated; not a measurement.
{"material": "amorphous SiO₂/largely crystalline HfO₂ with an oxide layer of 50% Al and 50% Ca", "family": "dipole layers between amorphous silica and largely crystalline hafnia", "design": {"dopant": "Ca", "codopant": "Al", "share": 50}, "added_cations_1e14_per_cm2": {"Al": 3.63, "Ca": 3.63}, "method": "Learned potentials made this structure. NEP89 quenched the two films, and PET-MAD relaxed them, and then, with every mass set to 25 u, melted the middle of the stack at 5000 K, held it at 3200 K for 4.5 ps, cooled it to 1400 K in 9 ps and then to 100 K, and relaxed it. r²SCAN at 500 eV (PAW, Γ point, dipole correction) then relaxed it for up to 12 steps, towards 0.12 eV/Å. Atoms tagged 0 stayed where the potentials put them, and those tagged 2 moved as one body. The undoped stacks' and crystalline oxides' values were calculated beforehand in the DFT code, with the same PAW files. A threshold shift is the vacuum step of a blank, which is the same stack with a layer of HfO₂, less this stack's.", "check_against_measurements": "This method missed its check: for six elements, differences between mean shifts were 0.32 V off, where 0.25 was allowed and predicting no change gives 0.44. That supports a large change's direction, and not its size. The other quantities are unchecked. Measured with Al alone, in other stacks: +40 mV for each 10¹⁴/cm² (Suarez-Segovia et al., IEEE Electron Device Letters), and +0.12 V for 0.56 nm of its oxide (Zheng et al., IEEE Transactions on Electron Devices, 2022). No measured shift was compared for Ca.", "limits": "There is no silicon channel, gate metal or fixed charge, and the layer was put at the interface by hand. The potentials have no explicit long-range electrostatics. PET-MAD's energies favour large dipoles more than r²SCAN's do, so it probably exaggerates differences between layers. The slab's free faces can set its gap. The melt's height is fixed by an assumed volume for each oxide, which the added thickness mostly repeats.", "note": "This is one small glass. Its step scatters from glass to glass by 0.6 to 1.2 V, depending on the layer, so only the mean of many is a prediction. A state's shares are as the DFT code divides it among the atoms, and another division would give other shares.", "zero_of_the_shifts": "The blank only adds HfO₂ to HfO₂, which should shift nothing, yet its vacuum step lies 0.26 ± 0.05 V from that of the stack with no layer, for an unknown cause. So the zero of these shifts is unsure by about that much, and those from the blank were mostly more negative than the measured ones.", "threshold_shift_of_all_cells_V": {"mean": -0.407, "standard_error": 0.08, "cells": 128, "mean_from_the_stack_with_no_layer": -0.143}, "r2SCAN": {"vacuum_step_hafnia_less_silica_eV": -2.989, "slab_gap_eV": 2.684, "highest_filled_state_shares": {"Si": 0.04, "O": 0.95, "Hf": 0.0, "Al": 0.0, "Ca": 0.01}, "lowest_empty_state_shares": {"Si": 0.0, "O": 0.39, "Hf": 0.61, "Al": 0.0, "Ca": 0.0}, "threshold_shift_V": 2.027, "largest_force_left_eV_per_angstrom": 0.086, "dopants": {"Al": {"effective_coordination_number": 3.89, "oxygen_bond_angstrom": 1.752, "share_of_its_oxygens_on_Si": 0.43, "share_of_its_oxygens_on_Hf": 0.5}, "Ca": {"effective_coordination_number": 3.92, "oxygen_bond_angstrom": 2.312, "share_of_its_oxygens_on_Si": 0.73, "share_of_its_oxygens_on_Hf": 0.27}}, "Si_O_Si_bridges": 42, "oxygens_on_one_Si": 12, "O_O_bonds": 0}, "structure_from_the_learned_potentials": {"cell_angstrom": [10.5, 10.5, 29.0], "elements": "Si O Si O O Si Si O Si O O O O Si O Si O O O O Si O Si O O Si Si Si O O O O Si O O Si O O O Si O O O Si O Si O O O O O O O Si Si O O O O O O O Si Si Si O Si O O Si O O Hf Hf Hf Hf Hf O O O Hf Hf O Hf Hf O O O O O O Hf O O O O O O Hf Hf O Hf O O O O O O Hf O O O Hf O Hf O Hf Hf O O O O O Hf O Hf O O O O O Hf Hf O Hf Hf O O O O O O O O O O O O O Al Ca Ca Al O Al Ca Ca Al O O O O", "tags": "111100101001000000000101111000010101001010100010101100110001111111110011222122222111221121121212111112121112121222121121221212121221122121112122111111111111111111", "positions_angstrom": [[7.234, 4.829, 9.454], [7.157, 6.278, 13.45], [4.335, 1.14, 11.571], [0.529, 8.876, 14.232], [0.617, 8.298, 5.986], [5.634, 7.336, 8.667], [7.681, 4.8, 13.853], [6.863, 6.361, 9.117], [0.154, 7.296, 13.971], [8.092, 10.269, 8.063], [0.619, 5.64, 6.122], [4.728, 7.867, 9.849], [3.835, 1.949, 5.496], [0.667, 4.243, 6.952], [4.625, 6.351, 7.841], [8.202, 0.136, 6.468], [4.425, 3.103, 7.738], [7.179, 9.641, 5.656], [0.771, 4.534, 8.551], [8.822, 2.155, 8.697], [4.677, 1.736, 8.576], [6.137, 4.07, 10.299], [8.435, 2.931, 7.33], [2.795, 5.859, 10.2], [9.776, 7.135, 12.574], [1.848, 2.592, 12.131], [4.841, 8.879, 12.43], [1.352, 7.004, 6.582], [7.817, 1.752, 6.345], [5.42, 7.312, 5.495], [9.778, 3.491, 6.63], [10.166, 8.523, 10.075], [3.579, 0.453, 6.139], [5.903, 1.349, 11.96], [2.006, 3.444, 6.52], [3.31, 7.395, 10.496], [9.753, 10.49, 5.988], [1.272, 7.04, 8.216], [1.52, 3.516, 13.411], [5.799, 8.831, 6.061], [3.893, 10.178, 12.11], [2.869, 7.014, 6.034], [3.477, 2.262, 12.384], [7.788, 0.97, 9.111], [6.238, 1.427, 8.9], [0.658, 9.84, 6.484], [8.516, 5.219, 10.497], [2.009, 0.063, 5.929], [0.446, 5.458, 11.088], [0.725, 9.852, 8.093], [8.032, 0.436, 10.607], [8.294, 0.347, 13.086], [3.978, 0.544, 7.717], [3.627, 3.347, 6.342], [9.51, 5.396, 15.897], [2.247, 8.524, 10.044], [5.976, 8.555, 7.654], [4.214, 4.76, 5.743], [7.401, 4.099, 7.853], [0.819, 1.364, 12.246], [9.719, 6.872, 15.273], [4.002, 1.52, 10.041], [9.492, 5.675, 11.723], [1.474, 4.832, 10.029], [7.139, 0.246, 11.994], [6.791, 3.55, 13.567], [0.886, 8.479, 9.095], [9.135, 4.677, 13.016], [4.566, 9.791, 5.578], [4.319, 6.324, 6.238], [6.316, 9.306, 11.816], [1.887, 3.404, 10.702], [6.73, 4.376, 21.974], [9.318, 2.623, 23.072], [4.067, 9.625, 23.065], [2.556, 4.304, 18.14], [9.32, 9.623, 23.07], [8.171, 0.876, 23.498], [5.321, 6.124, 21.489], [2.599, 6.125, 21.685], [1.484, 4.376, 21.976], [5.237, 6.043, 19.33], [6.752, 7.888, 16.024], [10.344, 2.63, 19.351], [9.317, 6.122, 23.071], [5.361, 4.379, 23.448], [8.921, 2.517, 17.842], [1.203, 4.322, 19.837], [0.111, 7.878, 23.438], [3.987, 7.704, 19.425], [8.024, 4.81, 15.528], [1.484, 7.876, 21.968], [0.967, 9.396, 17.508], [8.169, 4.376, 23.5], [3.326, 7.698, 16.421], [0.11, 4.371, 23.446], [8.755, 9.803, 17.75], [1.102, 0.81, 19.512], [2.434, 8.052, 18.148], [2.033, 0.99, 17.519], [3.575, 2.319, 18.117], [6.733, 7.871, 21.97], [4.28, 5.522, 17.647], [2.597, 2.628, 21.688], [6.158, 0.89, 19.826], [1.13, 2.838, 17.792], [4.895, 5.928, 14.73], [0.072, 2.618, 21.49], [5.093, 2.746, 19.376], [7.851, 6.122, 21.678], [6.473, 7.984, 19.73], [5.318, 2.634, 21.489], [6.734, 0.876, 21.97], [2.596, 9.627, 21.677], [10.225, 9.594, 19.261], [5.36, 0.877, 23.437], [7.689, 0.942, 18.32], [5.05, 9.51, 19.446], [8.171, 7.869, 23.498], [9.152, 4.378, 19.653], [7.846, 2.628, 21.683], [2.92, 7.88, 23.495], [9.21, 7.73, 19.099], [4.067, 2.627, 23.075], [1.127, 7.998, 19.847], [1.481, 0.876, 21.971], [9.424, 5.534, 17.509], [2.92, 0.874, 23.496], [1.54, 6.174, 18.089], [0.069, 9.627, 21.484], [5.361, 7.876, 23.441], [7.514, 8.09, 17.819], [7.795, 4.278, 18.154], [2.92, 4.379, 23.505], [4.069, 6.126, 23.074], [10.426, 6.087, 19.339], [5.32, 9.622, 21.482], [6.215, 9.81, 17.816], [3.419, 10.006, 18.423], [6.483, 4.307, 19.82], [0.076, 6.121, 21.491], [2.743, 10.499, 15.858], [0.111, 0.871, 23.444], [7.843, 9.623, 21.688], [2.642, 4.677, 15.995], [6.872, 6.105, 18.079], [1.431, 6.326, 14.03], [3.927, 4.384, 19.735], [0.02, 4.254, 15.441], [1.519, 4.7, 14.652], [5.202, 4.11, 12.255], [4.702, 9.481, 15.966], [1.084, 9.896, 15.558], [9.047, 0.84, 19.774], [3.808, 6.024, 16.008], [9.997, 2.133, 14.145], [10.094, 9.897, 11.791], [6.112, 7.141, 14.544], [3.871, 7.6, 12.037], [6.442, 2.639, 17.869], [0.428, 0.96, 15.94], [5.218, 8.614, 13.982]]}, "structure_after_r2SCAN": {"cell_angstrom": [10.5, 10.5, 29.0], "elements": "Si O Si O O Si Si O Si O O O O Si O Si O O O O Si O Si O O Si Si Si O O O O Si O O Si O O O Si O O O Si O Si O O O O O O O Si Si O O O O O O O Si Si Si O Si O O Si O O Hf Hf Hf Hf Hf O O O Hf Hf O Hf Hf O O O O O O Hf O O O O O O Hf Hf O Hf O O O O O O Hf O O O Hf O Hf O Hf Hf O O O O O Hf O Hf O O O O O Hf Hf O Hf Hf O O O O O O O O O O O O O Al Ca Ca Al O Al Ca Ca Al O O O O", "tags": "111100101001000000000101111000010101001010100010101100110001111111110011222122222111221121121212111112121112121222121121221212121221122121112122111111111111111111", "positions_angstrom": [[7.07, 4.776, 9.363], [6.658, 6.142, 13.168], [4.209, 1.08, 11.531], [0.002, 8.708, 14.02], [0.617, 8.298, 5.986], [5.634, 7.336, 8.667], [7.165, 4.646, 13.539], [6.863, 6.361, 9.117], [-0.34, 7.123, 13.803], [8.092, 10.269, 8.063], [0.619, 5.64, 6.122], [4.628, 7.855, 9.791], [3.835, 1.949, 5.496], [0.667, 4.243, 6.952], [4.625, 6.351, 7.841], [8.202, 0.136, 6.468], [4.425, 3.103, 7.738], [7.179, 9.641, 5.656], [0.771, 4.534, 8.551], [8.822, 2.155, 8.697], [4.677, 1.736, 8.576], [5.861, 4.134, 10.148], [8.435, 2.931, 7.33], [2.688, 5.777, 10.244], [9.353, 6.942, 12.384], [1.636, 2.399, 12.057], [4.741, 8.793, 12.266], [1.352, 7.004, 6.582], [7.817, 1.752, 6.345], [5.42, 7.312, 5.495], [9.778, 3.491, 6.63], [10.049, 8.427, 9.968], [3.579, 0.453, 6.139], [5.766, 1.205, 11.941], [2.006, 3.444, 6.52], [3.212, 7.336, 10.428], [9.753, 10.49, 5.988], [1.272, 7.04, 8.216], [1.136, 3.305, 13.298], [5.799, 8.831, 6.061], [3.778, 10.059, 11.908], [2.869, 7.014, 6.034], [3.243, 2.075, 12.397], [7.788, 0.97, 9.111], [6.238, 1.427, 8.9], [0.658, 9.84, 6.484], [8.407, 4.956, 10.326], [2.009, 0.063, 5.929], [0.27, 5.294, 11.103], [0.725, 9.852, 8.093], [7.972, 0.4, 10.608], [8.125, 0.292, 13.08], [3.978, 0.544, 7.717], [3.627, 3.347, 6.342], [8.91, 5.214, 15.664], [2.131, 8.473, 10.084], [5.976, 8.555, 7.654], [4.214, 4.76, 5.743], [7.401, 4.099, 7.853], [0.602, 1.176, 12.061], [9.206, 6.691, 15.076], [3.958, 1.594, 10.028], [9.243, 5.464, 11.59], [1.363, 4.751, 10.054], [7.012, 0.159, 11.945], [6.17, 3.502, 13.202], [0.821, 8.457, 9.061], [8.699, 4.492, 12.847], [4.566, 9.791, 5.578], [4.319, 6.324, 6.238], [6.252, 9.192, 11.739], [1.811, 3.323, 10.702], [5.902, 4.178, 21.732], [8.489, 2.424, 22.83], [3.239, 9.427, 22.823], [1.842, 4.128, 17.894], [8.491, 9.424, 22.828], [7.342, 0.678, 23.256], [4.493, 5.925, 21.247], [1.771, 5.926, 21.442], [0.655, 4.178, 21.734], [4.51, 5.859, 19.108], [6.344, 7.583, 15.822], [9.577, 2.452, 19.098], [8.488, 5.923, 22.829], [4.533, 4.18, 23.206], [8.183, 2.321, 17.594], [0.425, 4.149, 19.607], [-0.717, 7.679, 23.196], [3.237, 7.501, 19.164], [7.449, 4.63, 15.224], [0.656, 7.678, 21.726], [0.219, 9.18, 17.248], [7.341, 4.178, 23.258], [2.706, 7.492, 16.23], [-0.718, 4.173, 23.204], [8.029, 9.626, 17.535], [0.321, 0.62, 19.274], [1.702, 7.858, 17.889], [1.326, 0.824, 17.31], [2.857, 2.139, 17.852], [5.904, 7.672, 21.728], [3.64, 5.297, 17.429], [1.768, 2.429, 21.446], [5.385, 0.691, 19.574], [0.406, 2.671, 17.59], [4.361, 5.833, 14.535], [-0.756, 2.42, 21.248], [4.342, 2.564, 19.126], [7.023, 5.923, 21.436], [5.698, 7.776, 19.538], [4.49, 2.435, 21.247], [5.906, 0.677, 21.728], [1.768, 9.428, 21.435], [9.478, 9.406, 19.016], [4.532, 0.679, 23.195], [6.945, 0.756, 18.072], [4.288, 9.309, 19.197], [7.342, 7.67, 23.256], [8.383, 4.189, 19.41], [7.018, 2.429, 21.441], [2.092, 7.681, 23.253], [8.473, 7.541, 18.899], [3.239, 2.429, 22.832], [0.374, 7.802, 19.602], [0.653, 0.677, 21.728], [8.722, 5.338, 17.272], [2.092, 0.676, 23.254], [0.82, 5.981, 17.84], [-0.759, 9.428, 21.242], [4.533, 7.678, 23.199], [6.82, 7.893, 17.637], [7.052, 4.097, 17.902], [2.092, 4.18, 23.263], [3.24, 5.928, 22.832], [9.693, 5.887, 19.086], [4.491, 9.423, 21.24], [5.458, 9.562, 17.564], [2.62, 9.827, 18.286], [5.717, 4.105, 19.588], [-0.752, 5.922, 21.249], [2.079, 10.276, 15.697], [-0.718, 0.672, 23.202], [7.015, 9.424, 21.446], [2.073, 4.492, 15.8], [6.167, 5.914, 17.897], [0.952, 6.174, 13.883], [3.156, 4.191, 19.506], [-0.529, 4.101, 15.244], [0.972, 4.534, 14.461], [4.644, 4.374, 11.918], [4.023, 9.305, 15.668], [0.417, 9.725, 15.375], [8.265, 0.662, 19.54], [3.241, 5.84, 15.79], [9.576, 1.979, 13.874], [9.918, 9.729, 11.689], [5.657, 6.958, 14.337], [3.805, 7.458, 11.958], [5.706, 2.471, 17.64], [-0.19, 0.808, 15.74], [4.98, 8.556, 13.848]]}, "run_times": ["melt and quench of 2 cells with the learned potential PET-MAD, 64 runs (162 atoms): 1,917 to 4,628 s each on 4 vCPUs (AMD EPYC, Intel Xeon).", "r²SCAN relaxation, 128 runs (162 atoms): 103 to 1,247 s each on 16 vCPUs (AMD EPYC, Intel Xeon).", "HSE06 single point, 4 runs (162 atoms): 404 to 486 s each on 16 vCPUs (AMD EPYC)."]}